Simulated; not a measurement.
{"formula": "Sr2MoO4", "space_group": "Immm", "property": "band gap", "method": {"name": "HSE06, without phonons or spin–orbit coupling", "program": "dft", "known_error": "In our tests HSE06 left no gap in two magnets that are measured to have one of about 1 eV or more."}, "notes": ["The calculation keeps the crystal's symmetry, so it could miss a gap that needs orbitals or charges to order, or atoms to pair.", "Spin–orbit coupling, which is left out, can open a gap in a partly filled 4d or 5d shell.", "An atomic sphere holds only a third to three quarters of a 4d or 5d ion's spin.", "The remaining notes are on the crystal's structure and ground state.", "r²SCAN+U can choose the wrong magnetic order, or give one to a crystal that really has none.", "With a U, an order of the d orbitals can distort a crystal far more than it really does."], "caution": "The crystal's structure or ground state is in some doubt; see the notes after the results.", "structure": {"cell": {"a": 3.887, "b": 4.014, "c": 12.824}, "sites": [["Sr", "4i", 0, 0, 0.3517], ["Mo", "2a", 0, 0, 0], ["O", "2b", 0, 0.5, 0.5], ["O", "2d", 0.5, 0, 0.5], ["O", "4i", 0, 0, 0.1632]], "relaxed_in": "r²SCAN+U (U = 2.7 eV on Mo)", "starting_structure": "a calculated one from the Materials Project"}, "values": {"band_gap_eV": 0.0, "sizes_of_the_largest_moments_within_atomic_spheres_μB": {"Mo": 0.93}}, "measured": ["Measured on Sr2MoO4 (I4/mmm): band gap 0 eV (a metal, no gap)."], "ground_state": {"method": "r²SCAN+U", "program": "dft", "energy_above_hull_meV_per_atom": 6, "band_gap_eV": 0.0, "magnetic_order": "antiferromagnetic", "kind_of_order_is_decided_in_this_method": false}, "notes_on_the_results": {"notes": ["The remaining notes are on the crystal's structure and ground state.", "The crystal's relaxation began in space group I4/mmm with 7 atoms in the primitive cell, and didn't keep that symmetry.", "The magnetic order is undecided, since the states that were compared may fill their orbitals differently.", "Against the structure on which the magnetic orders were first compared, the lowest one's relaxation strains the crystal by up to 1.8%.", "The crystal comes out as a metal with its U, which suits insulators: a U favours moments, and an order of charges or orbitals that would open a gap can be missed."]}, "run_times": {"this_property": ["HSE06 single point with band energies, 2 runs (14 atoms, 80 k-points, bands at 7 k-points, spin-polarised): 7.1 to 7.5 min each on 16 vCPUs.", "PBEsol+U single point, 7 runs (14 atoms, 16 k-points, spin-polarised): 6 to 28 s each on 4 vCPUs, summing to 76 s.", "PBEsol+U search for the lowest filling of the orbitals (14 atoms, 16 k-points, spin-polarised, light settings): 82 s on 4 vCPUs (AMD EPYC).", "Together these used 4.1 vCPU-hours."]}}